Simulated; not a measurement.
{"formula": "HfPt6In", "space_group": "P4/mmm", "property": "relaxed structure and formation energy", "method": {"name": "r²SCAN", "program": "our DFT code", "known_error": "On alloys and other crystals with few anions or none in our tests, it missed measured formation enthalpies by 0.05 eV per atom and volumes by 1.5% on average."}, "notes": ["A learned potential took the relaxation's first steps, and DFT finished it. No distortion of lower symmetry was looked for, except any that an order of spins or orbitals brings, so the crystal may be unstable against one.", "The values with spin–orbit coupling rest on a further run, with no atom moved. All the others leave it out. In our tests on six compounds, our DFT code and VASP differed by 0.01 eV per atom on average in the coupling's effect on the formation energy.", "The hull is built from a list of measured and predicted phases of these elements, in the same method. Most of those were relaxed by a learned potential and then loosely by DFT, which in a few left the potential's cell as it was.", "In our tests the cohesive energies of 22 transition metals missed by 0.4 eV per atom on average, and a compound carries its elements' errors in proportion.", "The states at the Fermi level are averaged over about 0.1 eV.", "A label such as Pt1 counts that element's sites, in the structure's order.", "The formation energy is relative to hcp Hf, fcc Pt and tetragonal In.", "Our list of phases has no other structure of this formula, so none was compared."], "structure": {"cell": {"a": 4.011, "c": 8.017}, "sites": [["Hf", "1a", 0, 0, 0], ["Pt", "1c", 0.5, 0.5, 0], ["Pt", "1d", 0.5, 0.5, 0.5], ["Pt", "4i", 0, 0.5, 0.2446], ["In", "1b", 0, 0, 0.5]], "relaxed_in": "r²SCAN", "before_relaxation": {"source": "a calculated one from the Alexandria database", "space_group": "P4/mmm", "cell": {"a": 4.04, "c": 8.076}, "sites": [["Hf", "1a", 0, 0, 0], ["Pt", "1c", 0.5, 0.5, 0], ["Pt", "1d", 0.5, 0.5, 0.5], ["Pt", "4i", 0, 0.5, 0.2437], ["In", "1b", 0, 0, 0.5]]}}, "values": {"formation_energy_eV_per_atom": -0.832, "energy_above_hull_meV_per_atom": 0, "cohesive_energy_eV_per_atom": 6.19, "band_gap_eV": 0.0, "states_at_fermi_level_per_eV_per_atom": 0.51, "unenhanced_sommerfeld_coefficient_mJ_per_K2_per_mol_of_atoms": 1.2, "density_g_per_cm3": 18.84, "volume_Å3_per_atom": 16.12, "magnetic_order": "none", "formation_energy_with_spin_orbit_eV_per_atom": -0.799, "band_gap_with_spin_orbit_eV": 0.0, "states_at_fermi_level_with_spin_orbit_per_eV_per_atom": 0.5, "dimensions_of_bonding": 3, "is_polar": false, "nearest_neighbours_Å": {"Hf–Pt": 2.8, "Pt–Pt": 2.8, "Pt–In": 2.84}, "neighbours": {"Hf": "12 Pt (8 at 2.80 and 4 at 2.84 Å) [cuboctahedron]", "Pt1": "8 Pt at 2.80 Å and 4 Hf at 2.84 Å [cuboctahedron]", "Pt2": "4 In at 2.84 Å and 8 Pt at 2.87 Å [cuboctahedron]", "Pt3": "2 Hf at 2.80 Å, 8 Pt (2 at 2.80, 4 at 2.84 and 2 at 2.87 Å) and 2 In at 2.87 Å [cuboctahedron]", "In": "12 Pt (4 at 2.84 and 8 at 2.87 Å) [cuboctahedron]"}, "lowest_mixture_of_other_formulas": [{"formula": "HfPt9In2", "space_group": "P4/mmm", "share_of_atoms": 0.5, "formation_energy_eV_per_atom": -0.703, "structure_is_from": "Alexandria"}, {"formula": "Hf2Pt9In", "space_group": "P4/mmm", "share_of_atoms": 0.5, "formation_energy_eV_per_atom": -0.945, "structure_is_from": "Alexandria"}], "energy_above_that_mixture_meV_per_atom": -8}, "notes_on_the_results": {"notes": ["The relaxed crystal is itself among the listed phases, one from Alexandria.", "No lower state came from starting with parallel spins."]}, "run_times": {"relaxation_and_ground_state": ["The learned potential PET-MAD, first guess at the structure, which DFT may not use (8 atoms): 12 s on 4 vCPUs (AMD EPYC).", "Our DFT code, r²SCAN single point, 5 runs (8 atoms): from 5 s (216 k-points, light settings) to 37 s (216 k-points, spin-polarised, light settings) on 4 vCPUs, summing to 1.7 min.", "Our DFT code, r²SCAN relaxation (8 atoms, 294 k-points, 4 steps): 35 s on 4 vCPUs (AMD EPYC).", "Our DFT code, r²SCAN single point with band energies (8 atoms, 384 k-points, bands at 160 k-points): 17 s on 4 vCPUs (AMD EPYC).", "Our DFT code, r²SCAN single point with density of states (8 atoms, 144 k-points, 1,152-point k-mesh for the density of states): 14 s on 4 vCPUs (AMD EPYC).", "Our DFT code, r²SCAN+SOC single point with density of states (8 atoms, 144 k-points, 1,152-point k-mesh for the density of states): 2.0 min on 16 vCPUs (AMD EPYC).", "Together these used 44 vCPU-minutes."]}}